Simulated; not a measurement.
{"formula": "ZrMoFe4", "space_group": "F-43m", "property": "orbital make-up of the electronic states", "method": {"name": "r²SCAN, with Löwdin's projections of the states", "program": "our DFT code", "known_error": "In our tests on 61 crystals, our DFT code and VASP agreed within 0.05 eV on a centre and 1 point on a share nine times in ten, but another choice of orbitals often changes a share by 10 to 60% of itself, and typically moves a centre by 0.1 eV, or by 0.3 for an early metal's d and 0.7 for a metal's p."}, "notes": ["Our DFT code projects the states on free atoms' orbitals, made orthogonal by Löwdin's method, and our own script averages over energy, so counts and shares are approximate.", "A shell's centre is the mean energy of the middle 80% of its filled states, over all its element's atoms, and its marks are the means around their 10% and 90% points. Its count includes its share of the bonds, so a formally empty shell has one too.", "Energies are from the Fermi level, and states are counted down to −12 eV, or −17 for Zr 4d and Mo 4d. A shell may have gaps between its marks, so its centre is a mean and needn't be a level. Weight in a distant band can pull a mark far out, and the centre too.", "Densities of states are of both spins, and are converged to about 5%, except beside narrow peaks and in dips. Those at the Fermi level are averaged over about 0.1 eV, so beside a steep edge they take in its tail.", "The rest of the states lies in shells that aren't named, such as most elements' outer s, or in no orbital, as between the atoms. Most metals' empty p shells aren't projected on, so their neighbours' counts and shares take in part of that weight.", "The remaining notes are on the crystal's structure and ground state.", "r²SCAN puts the magnetic metals Cr, Fe and Co too low in energy beside many of their compounds, so one that has been made can seem unstable, most of all where that element is among its competing phases.", "r²SCAN can give a metal moments that are too large, or that the real one lacks, and can choose the wrong order."], "values": {"filled_shells": {"Zr 4d": {"electrons_per_atom": 3.2, "centre_eV": -2.14, "lower_mark_eV": -4.5, "upper_mark_eV": -0.5}, "Mo 4d": {"electrons_per_atom": 5.4, "centre_eV": -1.77, "lower_mark_eV": -4.1, "upper_mark_eV": -0.3}, "Fe 3d": {"electrons_per_atom": 6.7, "centre_eV": -2.49, "lower_mark_eV": -4.3, "upper_mark_eV": -0.8}}, "states_at_the_fermi_level_per_eV_per_atom": 0.8, "mean_states_per_eV_per_atom_in_ranges_from_the_fermi_level": {"−1.5 to 0 eV": 1.39, "−0.3 to 0 eV": 0.89, "0 to 0.3 eV": 0.59, "0 to 1.5 eV": 0.84}, "shares_at_the_fermi_level_percent": {"Fe 3d": 42, "Mo 4d": 34, "Zr 4d": 12, "the rest": 12}, "states_at_the_fermi_level_per_eV_per_atom_of_its_element": {"Zr 4d": 0.58, "Mo 4d": 1.63, "Fe 3d": 0.5}}, "structure": {"cell": {"a": 6.951}, "sites": [["Zr", "4a", 0, 0, 0], ["Mo", "4c", 0.25, 0.25, 0.25], ["Fe", "16e", 0.6243, 0.6243, 0.6243]], "relaxed_in": "r²SCAN", "starting_structure": "a calculated one from the Alexandria database"}, "ground_state": {"method": "r²SCAN", "program": "our DFT code", "energy_above_hull_meV_per_atom": 130, "magnetic_order": "ferromagnetic"}, "notes_on_the_results": {"notes": ["Within 1.5 eV of the Fermi level the density of states, per eV and atom and averaged over about 0.1 eV, is highest (2.14) at −1.05 eV. It stays above half of that from −1.93 to −0.43 eV, which reaches beyond those 1.5 eV. Within 1.5 eV of the Fermi level it is lowest (0.52) at +0.20 eV."]}, "run_times": {"this_property": ["Our DFT code, r²SCAN single point with density of states (6 atoms, 9×9×9 k-mesh, 16×16×16 k-mesh for the density of states, spin-polarised): 76 s on 4 vCPUs (Intel Xeon)."]}}